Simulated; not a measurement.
{"formula": "ScAmSe3", "space_group": "Cmcm", "property": "band gap", "method": {"name": "HSE06, without phonons or spin–orbit coupling", "program": "our DFT code", "known_error": "We have no test on such magnets, and in our tests on four magnetic dioxides of actinides HSE06 missed the measured gap by 0.3 eV on average."}, "notes": ["With americium this gap may depend on the code: in our one test, of its diiodide, VASP's was 0.4 eV narrower than our DFT code's.", "HSE06 with spin–orbit coupling isn't set up here for magnets.", "Spin–orbit coupling, which is left out, splits a partly filled f shell, and may change this gap markedly.", "The remaining notes are on the crystal's structure and ground state.", "Nearly all the compounds of Am from which the hull is built are copies of like elements' compounds, so a missing competing phase is likelier than usual.", "A partly filled 5f shell has several states in r²SCAN, and a calculation can end in one that is up to 0.1 eV per atom above the lowest, with another gap and another ranking of the magnetic orders. In our tests against measurement, r²SCAN bound trivalent americium too weakly, by about 0.8 eV for each Am atom, and tetravalent by 0.4. So it can make americium divalent where it really isn't.", "The ground state's moments on americium are the spins alone, without the orbital moments that spin–orbit coupling brings. In trivalent americium, the usual kind, the orbital moment cancels the spin, so americium may really have no moment.", "r²SCAN puts the filled 5f levels of americium too high and the empty ones too low, which can close a gap, and then makes its magnetic order unreliable.", "r²SCAN can give a metal moments that are too large, or that the real one lacks, and can choose the wrong order."], "caution": "The crystal's structure or ground state is in some doubt; see the notes after the results.", "values": {"band_gap_eV": 0.26, "gap_type": "direct", "valence_top_at": "Γ", "conduction_bottom_at": "Γ", "least_direct_gap_eV": 0.26, "band_gap_with_spin_orbit_eV": null}, "structure": {"cell": {"a": 3.952, "b": 12.778, "c": 9.688}, "sites": [["Sc", "4a", 0, 0, 0], ["Am", "4c", 0, 0.2526, 0.25], ["Se", "4c", 0, 0.9196, 0.25], ["Se", "8f", 0, 0.3602, 0.5594]], "relaxed_in": "r²SCAN", "starting_structure": "a guess, made by putting other elements into another crystal's structure, with its cell estimated from like compounds, by learned potentials and a fit to DFT's volumes"}, "ground_state": {"method": "r²SCAN", "program": "our DFT code", "energy_above_hull_meV_per_atom": 38, "band_gap_eV": 0.0, "band_gap_with_spin_orbit_eV": 0.0, "magnetic_order": "ferromagnetic"}, "notes_on_the_results": {"notes": ["Both edges belong to the majority spin.", "The remaining notes are on the crystal's structure and ground state.", "Spin–orbit coupling takes the ground state's density of states at the Fermi level from 0.56 to 1.03 per eV per atom. So large a change may come from a sharp peak, and is then unreliable."]}, "run_times": {"this_property": ["Our DFT code, HSE06 single point with band energies, 4 runs (10 atoms, 81 k-points, spin-polarised): from 9.0 min (bands at 5 k-points) to 17 min (bands at 12 k-points) on 16 vCPUs (Intel Xeon), summing to 55 min.", "Our DFT code, PBEsol+U single point, 2 runs (10 atoms, 12 k-points, spin-polarised): 13 to 42 s each on 4 vCPUs (Intel Xeon).", "Our DFT code, PBEsol+U search for the lowest filling of the orbitals (10 atoms, 12 k-points, spin-polarised, light settings): 98 s on 4 vCPUs (Intel Xeon).", "Together these used 15 vCPU-hours."]}}